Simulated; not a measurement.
{"property": "capture of carriers at a defect's level", "host": "monoclinic ZrO₂", "formula": "ZrO2", "space_group": "P2_1/c", "defect": "Pd on a site of Zr", "symbol": "Pd_Zr", "level": "(+1/0)", "series": ["Capture at the levels of Pd_Zr in monoclinic ZrO₂", "Capture at the (+1/0) level of Pd_Zr in monoclinic ZrO₂, alone and with a neighbouring defect", "Capture at the (+1/0) level of defects on a site of Zr in monoclinic ZrO₂", "Capture at the (+1/0) level of Pd on a cation's site, in several hosts"], "method": "Every value is calculated by DFT, and not measured, in our plane-wave PAW DFT code. Each is under its method's name: the screened hybrid HSE06; DD-r²SCAN, which is r²SCAN with a share of 1/ε∞ = 0.206 of unscreened exact exchange; the middle-range hybrid HISS; or plain r²SCAN, whose gap is too narrow. The cell has 144 sites, on r²SCAN's lattice, with one mean-value k-point and smooth cutoffs centred on 510 eV (HSE06 and HISS) and 540 eV (DD-r²SCAN and r²SCAN). Each charge's start came from a search of many sites, shapes and spins in r²SCAN and HSE06. HSE06 relaxed those starts. To find two states that a downhill path joins, one charge's structure is then given the other charge and relaxed. Each method relaxed both states at those spins, and followed each along the line through the minima, with closed shells kept unpolarised. Lower electronic states were searched for at both minima's structures, and not at the other points. The points take a looser SCF tolerance than the default, which moved a test's energy by under 0.2 meV. Where the carrier leaves its orbital on the defect, the difference of the two curves is extended as a straight line. Levels have Kumagai and Oba's correction (Phys. Rev. B 89, 195205), and count from that method's own band edges. The ions beyond the cell are added, as a second vibration that a point charge displaces, to the relaxation energies, Huang–Rhys factors, light, barriers and cross-sections. Cross-sections follow Alkauskas, Yan and Van de Walle (Phys. Rev. B 90, 075202), on each method's anharmonic curves. All take HSE06's electron–phonon coupling with the bands within 26 meV of the edge, uncorrected for the cell's charge, and a point charge's Sommerfeld factor at HSE06's harmonic mean mass. That analysis is by our own code. There is no spin–orbit coupling, dispersion term, vibrational entropy or narrowing of the gap by vibrations.", "lab_check": {"result": "This kind missed most of the marks that were set before it was compared with measurements. Only its levels passed. The figures are HSE06's, mostly for Si, Ge and GaN, and no gate oxide or silicon nitride was checked.", "levels": "Passed in HSE06 and DD-r²SCAN, and missed in the other two. 55 of 57 were found, and missed by 0.13 eV on average (10% of the gap), and by up to 0.67. DD-r²SCAN's missed by 0.13, HISS's by 0.18 and r²SCAN's by 0.28. Differences within a host missed by 0.14 eV, which is 90% of their mean size, though those over 0.2 eV had the right sign in 93% of pairs. The only three in oxides (Ga₂O₃ and ZnO) were all about 0.4 eV too shallow (34 to 71% of their depth). HSE06's gaps of GaN and AlN are 8% too narrow, and the other hybrids' 5 to 16% too wide. Oxides' gaps may be further off.", "relaxation_energies": "Missed. 20 were too large by 0.17 eV on average (53% of the measured mean), as an offset and not a factor, and the other hybrids' were larger still. In GaN about 0.07 eV of that comes from how the measured ones are defined. Changes within a host were good to 28%, and those over 0.1 eV had the right sign in 96% of pairs. Ten phonon energies were 37% too low, largely as they leave out the ions beyond the cell.", "light": "Missed. All 16 energies were too low, by 0.45 eV on average (17%; DD-r²SCAN's missed by 12% and HISS's by 11%) and by up to 1.3 in ZnO, though changes over 0.2 eV within a host all had the right sign. Ten widths in GaN were within 11% on average, but their order was unreliable.", "cross_sections": "Missed badly. 30 of 44 got a value. The 16 that release under three times their relaxation energy were off by a median factor of 10, and by up to 10⁵. The other 14 were off by a median factor of about 6,000, and by up to 10¹⁰ or more, nearly all too low, as were all 7 at attractive centres.", "barriers": "Missed. The cross-sections' own had a value for only 11, which missed by 0.02 eV on average, or as much as their size. Of the 16 classical barriers on the curves, 8 were under 0.1 eV, and the rest were 0.12 to 2.3 eV. So a high barrier or a small cross-section here doesn't show that the real capture is slow."}, "known_error": "A random sample, of 69 levels of 25 defects, was repeated in HSE06 in a cell about twice as large, at one k-point. In gaps over 2 eV the levels moved by 0.3% of the gap on average, the relaxation energies by 1.5% of their mean and the barriers by 5% of theirs. In narrower gaps those were 1.3%, 7% and 27%, the last mostly in a few cases. Cross-sections typically moved under twofold, but at worst by over 10⁵ (in Ge). By the later, fuller set of those repeats, about one in nine distances between the minima, and one in seven Huang–Rhys factors, moved by 10% or more. Searching 26 crossings in all coordinates changed their barriers by about 20% of their mean, and lowered 5 by over 0.1 eV. In a small cell, VASP's HSE06 repeated 172 sums of the two relaxation energies to 0.3% of their mean in the wider gaps, and to 0.5% in the narrower. In one more it ended in another electronic state, and was 55% higher. A barrier that rests on an extended curve is rough. Searching 47 defects again, with three times the random moves, found a state that was over 0.1 eV lower at 5 of their 154 stable charges (3%), all in oxides.", "definitions": "Q is the mass-weighted distance along the straight line from the higher charge's minimum (x = 0) to the lower's (x = 1). A charge's relaxation energy is its energy at the other's structure above its own minimum. Its phonon energy is from the cell's curvature along Q about that minimum, and its Huang–Rhys factor counts the phonons in its relaxation. A barrier on the curves is the least classical energy at which the two states meet, with the carrier at its band's edge. Tunnelling or a crossing off the line can make a real activation energy far lower, and a repulsive centre's field adds to it. Marcus's is (released − λ)²/4λ, for the mean relaxation energy λ, where the two are within twofold. A capture is inverted if it releases more than the final charge's relaxation energy. Light's energies are vertical ones, between the level and that band's edge. They're given where they lie in the gap and both charges keep the carrier on the defect, and don't show that it glows. A width is at half height, for a Gaussian. It takes one vibration along the line for all those in the cell, and so is narrower than they would give wherever soft and stiff ones both take part. A cross-section is for direct capture by many phonons alone, into one final structure, and is the coefficient over √(3kT/m), with the density-of-states mass. It leaves out capture through excited or hydrogen-like states, other vibrations, Auger capture and light, so a real one can be far larger. The carrier is taken to be in its band, though many oxides trap holes by themselves. A host's atom between the sites, with an empty site beside it, has sometimes just swung aside by about 1 Å, with its bonds whole. A small v is a vacancy.", "notes_with_values_in_HSE06_unless_they_name_another_method": ["In this host HSE06 traps a hole with no defect, about 0.18 eV from its band's edge. So a defect binds one only by as much as its level is deeper than that.", "Some of these results are doubtful; see the notes after them."], "band_gap_eV": {"HSE06": 5.29, "DD-r²SCAN": 6.01, "HISS": 6.14, "r²SCAN": 4.15}, "level_above_valence_band_eV": {"HSE06": 0.65, "DD-r²SCAN": 1.06, "HISS": 1.18, "r²SCAN": 0.02}, "distance_between_the_minima_u½Å": {"HSE06": 2.58, "DD-r²SCAN": 2.62, "HISS": 2.76, "r²SCAN": 2.0}, "longest_move_of_an_atom_Å": {"HSE06": 0.17, "DD-r²SCAN": 0.18, "HISS": 0.18, "r²SCAN": 0.13}, "part_of_each_relaxation_energy_from_ions_beyond_the_cell_eV": 0.27, "states": [{"charge": 1, "net_spin_μB": 1, "structure_in_HSE06": "One Pd lies 0.35 Å from a 7-fold site of Zr, with 6 O at 1.94 to 2.11 Å.", "relaxation_is_a_rough_one_from_an_extended_curve_in": "HSE06 and r²SCAN", "relaxation_energy_eV": {"HSE06": 0.99, "DD-r²SCAN": 1.06, "HISS": 1.2, "r²SCAN": 0.71}, "phonon_energy_meV": {"HSE06": 30, "DD-r²SCAN": 31, "HISS": 31, "r²SCAN": 28}, "Huang_Rhys_factor": {"HSE06": 27.0, "DD-r²SCAN": 29.0, "HISS": 33.0, "r²SCAN": 18.0}}, {"charge": 0, "net_spin_μB": 0, "structure_in_HSE06": "One Pd lies 0.31 Å from a 7-fold site of Zr, with 6 O at 1.94 to 2.16 Å.", "relaxation_energy_eV": {"HSE06": 1.04, "DD-r²SCAN": 1.07, "HISS": 1.15, "r²SCAN": 0.81}, "phonon_energy_meV": {"HSE06": 33, "DD-r²SCAN": 33, "HISS": 33, "r²SCAN": 35}, "Huang_Rhys_factor": {"HSE06": 26.0, "DD-r²SCAN": 27.0, "HISS": 30.0, "r²SCAN": 18.0}}], "electron_capture": {"reaction": "Pd_Zr(+1) + e⁻ → Pd_Zr(0)", "centre": "attractive", "energy_released_eV": {"HSE06": 4.64, "DD-r²SCAN": 4.95, "HISS": 4.96, "r²SCAN": 4.14}, "barrier_on_the_curves_eV": {"HSE06": "over 2.5", "DD-r²SCAN": "over 2.5", "HISS": "over 2.5", "r²SCAN": "over 2.5"}, "Marcus's_barrier_eV": {"HSE06": "over 2.5", "DD-r²SCAN": "over 2.5", "HISS": "over 2.5", "r²SCAN": "over 2.5"}, "emitted_light_eV": {"HSE06": 3.6, "DD-r²SCAN": 3.87, "HISS": 3.81, "r²SCAN": 3.33}, "its_width_at_0_K_eV": {"HSE06": 0.5, "DD-r²SCAN": 0.51, "HISS": 0.52, "r²SCAN": 0.49}, "absorbed_light_that_frees_the_carrier_eV": {"DD-r²SCAN": 6.0}, "doubts_on_the_cross_section": "In HSE06 the capture releases over three times its relaxation energy, where one vibration gives far too little, and other routes usually take over. An attractive centre often captures much faster through its hydrogen-like states.", "direct_multiphonon_cross_section_at_300_K_cm²": {"HSE06": "under 1e-24", "DD-r²SCAN": "under 1e-24", "HISS": "under 1e-24", "r²SCAN": "under 1e-24"}, "in_HSE06": {"coupling_eV_per_u½Å": 0.013, "coupling_taken_at": "Pd_Zr(+1)", "Sommerfeld_factor_at_300_K": 9.7}}, "hole_capture": {"reaction": "Pd_Zr(0) + h⁺ → Pd_Zr(+1)", "centre": "neutral", "energy_released_eV": {"HSE06": 0.65, "DD-r²SCAN": 1.06, "HISS": 1.18, "r²SCAN": 0.02}, "barrier_rests_on_an_extended_curve_in": "HSE06 and r²SCAN", "barrier_on_the_curves_eV": {"HSE06": 0.03, "DD-r²SCAN": 0.0, "HISS": 0.0}, "Marcus's_barrier_eV": {"HSE06": 0.03, "DD-r²SCAN": 0.0, "HISS": 0.0, "r²SCAN": 0.18}, "absorbed_light_that_frees_the_carrier_eV": {"HSE06": 1.69, "DD-r²SCAN": 2.14, "HISS": 2.33, "r²SCAN": 0.83}, "direct_multiphonon_cross_section_at_300_K_cm²": {"HSE06": 2.5e-15, "DD-r²SCAN": 8.5e-15, "HISS": 8.3e-15, "r²SCAN": 5e-18}, "its_range_among_the_hybrids_in_decades": 0.5, "in_HSE06": {"coupling_eV_per_u½Å": 0.017, "coupling_taken_at": "Pd_Zr(+1)", "Sommerfeld_factor_at_300_K": 1.0, "coefficient_at_300_K_cm³_per_s": 1.6e-08, "cross_section_cm²": {"150 K": 3.2e-15, "450 K": 2.2e-15}, "its_activation_energy_near_300_K_eV": -0.01}}, "agreement_between_methods": {"the_level_lies": {"in the gap's lower half": "HSE06, DD-r²SCAN, HISS and r²SCAN"}, "the_lower_barrier_on_the_curves_is": {"the hole's": "HSE06, DD-r²SCAN, HISS and r²SCAN"}, "the_electron's_capture_is": {"inverted": "HSE06, DD-r²SCAN, HISS and r²SCAN"}, "the_hole's_capture_is": {"not inverted": "HSE06, HISS and r²SCAN", "inverted": "DD-r²SCAN"}, "range_of_λ_among_the_hybrids_as_percent_of_its_mean": 15}, "atoms_in_HSE06": {"orbital_that_takes_the_carrier": "By Löwdin's projections at x = 0.5 and one k-point, which can make like atoms differ, it has 74% on O4 (mostly p) and 6% on Pd1 (mostly d), and 2% on the half of the atoms that is furthest from the defect.", "bonds_and_near_distances_that_change_most_Å_from_+1_to_0": ["Zr2–O4 2.385 → 2.128", "O4–Zr1 2.364 → 2.190", "Zr2–O10 2.087 → 2.204", "Zr2–O8 2.184 → 2.287", "Zr1–O9 2.090 → 2.177", "O3–Pd1 1.972 → 2.032"], "columns": "atom | place at x = 0, in Å from the defect's middle | move to x = 1, in Å | moments at x = 0 and 1, in μB | Bader charges likewise", "nearest_atoms": ["Pd1 | 0.00 0.00 0.00 | -0.04 -0.06 0.02 | 0.06 0.00 | 1.60 1.57", "O1 | -0.73 -0.84 -1.60 | -0.02 -0.01 0.00 | 0.00 0.00 | -1.11 -1.11", "O2 | -1.69 0.98 -0.05 | -0.02 -0.04 0.02 | 0.01 0.00 | -1.14 -1.14", "O3 | 1.06 1.36 -0.96 | 0.00 0.00 0.01 | -0.01 0.00 | -1.20 -1.23", "O4 | -1.02 -1.42 0.96 | -0.01 -0.13 0.01 | 0.83 0.00 | -0.69 -1.17", "O5 | 1.56 -1.21 -0.60 | -0.01 -0.03 -0.01 | 0.00 0.00 | -1.23 -1.25", "O6 | 0.75 1.15 1.61 | -0.02 -0.01 0.03 | 0.00 0.00 | -1.24 -1.26", "Zr1 | -0.30 -2.36 3.00 | -0.03 0.07 -0.09 | 0.00 0.00 | 2.72 2.72", "O7 | -1.55 -0.86 3.61 | -0.02 0.01 0.07 | 0.04 0.00 | -1.32 -1.34", "Zr2 | -2.94 -2.81 0.69 | 0.15 0.08 0.00 | 0.00 0.00 | 2.72 2.73", "O8 | -4.00 -3.84 -0.92 | 0.03 0.02 -0.01 | 0.00 0.00 | -1.38 -1.39", "O9 | 0.32 -3.83 4.35 | -0.01 0.02 -0.03 | 0.00 0.00 | -1.38 -1.39", "O10 | -4.42 -3.90 1.68 | 0.03 0.02 0.00 | 0.00 0.00 | -1.38 -1.39"]}, "curves_in_HSE06": {"columns": "x | Q in u½Å | the cell's energy in eV above its own minimum, of Pd_Zr(+1) | of Pd_Zr(0). Brackets mark a point that the curve leaves out, as one charge's electrons are changing their state there or before it, and a dash one that wasn't obtained.", "points": ["-1.90 | -4.91 | 2.607 | 5.690", "-1.40 | -3.61 | 1.403 | 3.952", "-0.91 | -2.36 | 0.598 | 2.583", "-0.44 | -1.13 | 0.138 | 1.515", "0.00 | 0.00 | 0.000 | 0.767", "0.25 | 0.64 | 0.045 | 0.445", "0.50 | 1.29 | 0.182 | 0.205", "0.75 | 1.93 | 0.407 | 0.053", "1.00 | 2.58 | (0.683) | 0.000", "1.41 | 3.64 | (0.833) | 0.161", "1.78 | 4.59 | (1.278) | 0.629", "2.13 | 5.50 | (2.056) | 1.433", "2.47 | 6.38 | (3.235) | 2.639"]}, "host_crystal": {"primitive_cell_Å": ["5.1534 0.0000 -0.0098", "0.0000 5.2249 0.0000", "-0.8617 0.0000 5.2606"], "supercell_matrix": [[-1, -2, -1], [1, -2, 1], [-2, 1, 1]], "nearest_image_Å": 12.5, "means_over_directions_in_r²SCAN": {"optical_permittivity": 4.86, "static_permittivity": 20.1, "mean_longitudinal_optical_phonon_meV": 87}, "masses_of_one_band_and_valley_in_HSE06": {"electron": {"density_of_states": 3.1, "harmonic_mean": 1.4}, "hole": {"density_of_states": 3.3, "harmonic_mean": 2.6}}}, "notes_on_the_results": {"notes_with_values_in_HSE06_unless_they_name_another_method": ["The search for starts, in HSE06 or r²SCAN, met a state a little under its own lowest Pd_Zr(+1), at this charge or another, in which the host had rearranged further or another defect had formed. That state wasn't taken as a start.", "With no defect, this host traps two holes in HSE06 as an O–O bond, and this level is little deeper than that, if at all. "]}, "run_times": ["HSE06 relaxation and search for lower electronic states in our DFT code, 3 runs (144 atoms): 25 to 32 s each on one H100.", "HSE06 in our DFT code: both charges' relaxations, the points of both curves, and the searches for lower electronic states (144 atoms): 231 s on one H100.", "HSE06 relaxation of the perfect supercell, and band edges in the primitive cell, in our DFT code (144 atoms): 16 s on one H200.", "HSE06 electron–phonon couplings with the band edges in our DFT code (144 atoms): 110 s on one H100.", "DD-r²SCAN in our DFT code: both charges' relaxations, the points of both curves, and the searches for lower electronic states (144 atoms): 235 s on one H100.", "DD-r²SCAN relaxation of the perfect supercell, and band edges in the primitive cell, in our DFT code (144 atoms): 24 s on one H200.", "HISS in our DFT code: both charges' relaxations, the points of both curves, and the searches for lower electronic states (144 atoms): 340 s on one H100.", "HISS relaxation of the perfect supercell, and band edges in the primitive cell, in our DFT code (144 atoms): 33 s on one H200.", "r²SCAN in our DFT code: both charges' relaxations, the points of both curves, and the searches for lower electronic states (144 atoms): 946 s on 32 vCPUs (AMD EPYC 9755).", "r²SCAN relaxation of the perfect supercell, and band edges in the primitive cell, in our DFT code (144 atoms): 12 s on 32 vCPUs (AMD EPYC)."]}